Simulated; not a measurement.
{"material": "amorphous Ga₂Zr₂O₇ on InGaAs₂", "family": "amorphous insulators on silicon, germanium and other cubic channels", "design": {"channel": "InGaAs2", "host": "Ga", "guest": "Zr", "share": 0.5, "nitrogen": 0}, "what": "one periodic stack of amorphous Ga₂Zr₂O₇ and InGaAs₂(001), with two interfaces", "formula": "Ga52In24Zr28As40O110", "method": "A stack is periodic, with two abrupt interfaces on InGaAs₂(001), and has no native oxide, interlayer, hydrogen or fixed charge. Both of the channel's faces end in Ga and In. The insulator has just enough extra anions to take the electrons of the faces' cut bonds. The channel is an unstrained, ordered cell of eight atoms, and not a random alloy. The insulator was melted and quenched between the faces by the learned potential PET-MAD, with every mass set to 25 u, under restraints that keep the channel whole, its back bonds free of anions, the anions apart and the film unpolarised. Then r²SCAN relaxed it for up to about eight steps at one k-point, with the channel's inner planes held, and lined up the two sides by the potentials at their atoms. The insulator's edges are medians over 6 cells of the glass alone, which PET-MAD quenched and r²SCAN relaxed. They are from PBE0 with 1/ε∞ of exact exchange, in one snapshot of PET-MAD's zero-point and 300 K vibrations. The channel's edges are HSE06's at r²SCAN's lattice, with the valence edge raised as spin–orbit coupling raises r²SCAN's. The code is our DFT code, but for the channel's lattice and spin–orbit shift and the glass's ε∞, which are VASP's.", "check_against_measurements": {"summary": "This method failed its check, against internal photoemission from one group on 12 channels and photoemission from seven groups on silicon. Between channels, a change in the insulator's conduction edge over the channel's valence edge was 0.68 eV off (root mean square), where 0.5 was allowed and predicting no change gives 0.70. A change of insulator was 0.69 eV off for electrons, against 0.64, and 0.87 for holes, against 0.92. Without silica, both were about twice as far off as predicting no change. Against internal photoemission, the conduction edges of insulators other than silica lay 0.5 eV too low on silicon, on average, and 0.5 eV too high on germanium. Barriers for holes were 0.7 eV too high on average, and Al₂O₃'s and HfO₂'s on silicon 0.9 to 2.3 eV too high. Nine of the alloy channels weren't compared, SiGe among them. The channel's gap, which the barrier for electrons subtracts, is unchecked, as are the density, the permittivity and the bonds.", "properties": {}}, "caveats": ["The potential feels no long-range field, and it sets where the ions near the interface end up, and so the interface's dipole. Melting eight pairs again in r²SCAN moved their mean barriers by up to 0.7 eV, and the standard errors leave that out.", "A stack has a gap if r²SCAN gives it over 0.3 eV at its one k-point. The others are averaged in, and the mean is unsound if they are the majority.", "By our own rule, a cell is partly crystallised if its cations' strongest Bragg peak is over half a perfect crystal's. Glassy ones have 0.15 to 0.4 of it, and some lie between.", "The hybrid's gaps of these glasses can miss those of real films by about 2 eV either way. Silica's is 9.9 eV against a measured 8.9 (Afanas'ev and Stesmans, 2000)."], "this_stack": {"electron_barrier_ev": 2.153, "hole_barrier_ev": 2.976, "r2scan_gap_at_one_k_point_ev": 1.484}, "mean_of_all_stacks": {"electron_barrier_ev": 2.18, "hole_barrier_ev": 2.948, "percent_with_a_gap": 100.0}, "partly_crystallised": false, "strongest_bragg_peak_of_the_cations": 0.139, "mean_atom_of_the_channel_faces": {"bonds_to_insulator_anions": 2.25, "bonds_to_insulator_cations": 0.125, "bonds_along_the_face": 0.0, "share_with_under_four_bonds": 0.0}, "largest_force_left_ev_angstrom": 0.123, "quench_ps": 13.8, "structure_from_learned_potential": {"lattice_angstrom": [[11.782, 0.0, 0.0], [0.0, 11.782, 0.0], [0.0, 0.0, 32.451]], "sites_fractional": [["Ga", 0.019, 0.0069, 0.4528], ["In", 0.2237, 0.2274, 0.4577], ["Ga", 0.0527, 0.4956, 0.4595], ["In", 0.2362, 0.7238, 0.464], ["Ga", 0.4991, 0.9906, 0.4561], ["In", 0.7163, 0.2176, 0.458], ["Ga", 0.5104, 0.5135, 0.4522], ["In", 0.7357, 0.7202, 0.4404], ["As", 0.1215, 0.3649, 0.406], ["As", 0.3848, 0.1257, 0.4135], ["As", 0.1255, 0.8674, 0.411], ["As", 0.3843, 0.6336, 0.4098], ["As", 0.6142, 0.3692, 0.4107], ["As", 0.8826, 0.1255, 0.4122], ["As", 0.614, 0.8757, 0.4063], ["As", 0.9089, 0.6146, 0.4107], ["Ga", 0.9959, 0.2488, 0.3632], ["In", 0.2522, 0.0004, 0.365], ["Ga", 0.0031, 0.7516, 0.364], ["In", 0.2547, 0.5022, 0.364], ["Ga", 0.4973, 0.2511, 0.3644], ["In", 0.754, 0.0019, 0.3632], ["Ga", 0.4971, 0.7504, 0.3623], ["In", 0.7552, 0.4972, 0.3656], ["As", 0.1151, 0.125, 0.3177], ["As", 0.385, 0.375, 0.3177], ["As", 0.1151, 0.625, 0.3177], ["As", 0.385, 0.875, 0.3177], ["As", 0.6151, 0.125, 0.3177], ["As", 0.885, 0.375, 0.3177], ["As", 0.6151, 0.625, 0.3177], ["As", 0.885, 0.875, 0.3177], ["Ga", 0.0, 0.0, 0.2723], ["In", 0.25, 0.25, 0.2723], ["Ga", 0.0, 0.5, 0.2723], ["In", 0.25, 0.75, 0.2723], ["Ga", 0.5, 0.0, 0.2723], ["In", 0.75, 0.25, 0.2723], ["Ga", 0.5, 0.5, 0.2723], ["In", 0.75, 0.75, 0.2723], ["As", 0.1151, 0.375, 0.2269], ["As", 0.385, 0.125, 0.2269], ["As", 0.1151, 0.875, 0.2269], ["As", 0.385, 0.625, 0.2269], ["As", 0.6151, 0.375, 0.2269], ["As", 0.885, 0.125, 0.2269], ["As", 0.6151, 0.875, 0.2269], ["As", 0.885, 0.625, 0.2269], ["Ga", 0.0, 0.25, 0.1815], ["In", 0.25, 0.0, 0.1815], ["Ga", 0.0, 0.75, 0.1815], ["In", 0.25, 0.5, 0.1815], ["Ga", 0.5, 0.25, 0.1815], ["In", 0.75, 0.0, 0.1815], ["Ga", 0.5, 0.75, 0.1815], ["In", 0.75, 0.5, 0.1815], ["As", 0.1151, 0.125, 0.1361], ["As", 0.385, 0.375, 0.1361], ["As", 0.1151, 0.625, 0.1361], ["As", 0.385, 0.875, 0.1361], ["As", 0.6151, 0.125, 0.1361], ["As", 0.885, 0.375, 0.1361], ["As", 0.6151, 0.625, 0.1361], ["As", 0.885, 0.875, 0.1361], ["Ga", 0.9938, 0.0063, 0.0907], ["In", 0.2434, 0.259, 0.0883], ["Ga", 0.9981, 0.498, 0.0876], ["In", 0.2498, 0.7463, 0.0912], ["Ga", 0.4986, 0.0067, 0.0944], ["In", 0.7508, 0.2534, 0.0885], ["Ga", 0.5031, 0.4913, 0.0911], ["In", 0.7618, 0.7424, 0.0902], ["As", 0.1084, 0.3789, 0.0371], ["As", 0.4006, 0.142, 0.0494], ["As", 0.1109, 0.8785, 0.048], ["As", 0.3815, 0.6114, 0.0474], ["As", 0.618, 0.3805, 0.0408], ["As", 0.8875, 0.1307, 0.0416], ["As", 0.6162, 0.8777, 0.0539], ["As", 0.8884, 0.6219, 0.0381], ["Ga", 0.0287, 0.223, 0.985], ["In", 0.2932, 0.9744, 0.0204], ["Ga", 0.0227, 0.7465, 0.9972], ["In", 0.2259, 0.5367, 0.9945], ["Ga", 0.5287, 0.2348, 0.9903], ["In", 0.7233, 0.0125, 0.0047], ["Ga", 0.4982, 0.7516, 0.0133], ["In", 0.7053, 0.5454, 0.9925], ["O", 0.2011, 0.3254, 0.5102], ["Ga", 0.2066, 0.392, 0.6162], ["O", 0.9302, 0.935, 0.6789], ["O", 0.5732, 0.0628, 0.8801], ["Ga", 0.7847, 0.2027, 0.9361], ["O", 0.9697, 0.6584, 0.8729], ["Ga", 0.1365, 0.7571, 0.5497], ["O", 0.6084, 0.5353, 0.876], ["O", 0.3672, 0.0448, 0.6365], ["O", 0.9772, 0.7438, 0.6421], ["O", 0.968, 0.4313, 0.4989], ["O", 0.3952, 0.0477, 0.81], ["Zr", 0.552, 0.3826, 0.9136], ["Zr", 0.5706, 0.8475, 0.6112], ["O", 0.4332, 0.2757, 0.9459], ["O", 0.7587, 0.2853, 0.5113], ["O", 0.3269, 0.6926, 0.6809], ["O", 0.3237, 0.3485, 0.5782], ["Ga", 0.7702, 0.9511, 0.6692], ["Zr", 0.4818, 0.0155, 0.6829], ["O", 0.9063, 0.7422, 0.7386], ["Zr", 0.3691, 0.2014, 0.6053], ["Ga", 0.204, 0.753, 0.7727], ["Ga", 0.5397, 0.3772, 0.6813], ["Ga", 0.4238, 0.8254, 0.5357], ["Ga", 0.2573, 0.9611, 0.6072], ["Zr", 0.2822, 0.8083, 0.9358], ["Ga", 0.8557, 0.2227, 0.6898], ["O", 0.2066, 0.7006, 0.8917], ["O", 0.2931, 0.7277, 0.5261], ["O", 0.9822, 0.1075, 0.8874], ["Zr", 0.7268, 0.022, 0.7685], ["Zr", 0.4471, 0.4225, 0.8212], ["Zr", 0.0176, 0.7887, 0.6992], ["O", 0.9259, 0.275, 0.944], ["O", 0.1174, 0.9599, 0.827], ["Zr", 0.9604, 0.2861, 0.8765], ["Zr", 0.6557, 0.1866, 0.6254], ["O", 0.9385, 0.8006, 0.9506], ["O", 0.9591, 0.3265, 0.7199], ["Ga", 0.2066, 0.0044, 0.7123], ["O", 0.9881, 0.2158, 0.5518], ["O", 0.726, 0.9011, 0.7204], ["O", 0.4979, 0.2375, 0.6525], ["O", 0.3935, 0.4025, 0.8818], ["O", 0.0593, 0.6123, 0.6928], ["O", 0.3543, 0.0502, 0.7252], ["O", 0.7077, 0.3016, 0.6849], ["Zr", 0.4471, 0.159, 0.7672], ["O", 0.0663, 0.4049, 0.6473], ["Ga", 0.6609, 0.1727, 0.8499], ["O", 0.5694, 0.0814, 0.9779], ["Ga", 0.8273, 0.2228, 0.554], ["O", 0.6733, 0.5443, 0.5653], ["Ga", 0.1856, 0.0789, 0.9344], ["O", 0.5233, 0.1807, 0.5763], ["O", 0.5333, 0.7664, 0.853], ["O", 0.8761, 0.5347, 0.6176], ["O", 0.6018, 0.0844, 0.4856], ["O", 0.7797, 0.1053, 0.6607], ["O", 0.1182, 0.3386, 0.8812], ["O", 0.3675, 0.8381, 0.5973], ["O", 0.7678, 0.5964, 0.9345], ["O", 0.1594, 0.8595, 0.7328], ["O", 0.162, 0.6762, 0.5977], ["O", 0.1409, 0.9119, 0.9117], ["Zr", 0.4957, 0.6887, 0.7053], ["O", 0.4109, 0.8942, 0.4854], ["O", 0.5539, 0.7349, 0.5542], ["Zr", 0.954, 0.0292, 0.8269], ["Ga", 0.2968, 0.5339, 0.7004], ["O", 0.775, 0.3037, 0.6008], ["Ga", 0.421, 0.7208, 0.8173], ["O", 0.6588, 0.2824, 0.9522], ["O", 0.6735, 0.8669, 0.7971], ["O", 0.3882, 0.8387, 0.9875], ["O", 0.3094, 0.0094, 0.9573], ["O", 0.3738, 0.2904, 0.7964], ["Ga", 0.6709, 0.2682, 0.7427], ["O", 0.158, 0.9661, 0.6564], ["O", 0.4542, 0.5089, 0.6987], ["O", 0.624, 0.6084, 0.474], ["O", 0.7977, 0.6253, 0.8052], ["O", 0.1222, 0.096, 0.4846], ["Ga", 0.6671, 0.658, 0.5259], ["O", 0.7615, 0.0369, 0.8363], ["O", 0.9602, 0.7605, 0.5629], ["Zr", 0.9094, 0.333, 0.7788], ["Zr", 0.2947, 0.4723, 0.5287], ["O", 0.9422, 0.8907, 0.8693], ["Ga", 0.0989, 0.5284, 0.7387], ["O", 0.9892, 0.1844, 0.6596], ["O", 0.5572, 0.5113, 0.9504], ["O", 0.1639, 0.9082, 0.5627], ["O", 0.0696, 0.7101, 0.8044], ["O", 0.8041, 0.0457, 0.9456], ["O", 0.1361, 0.1356, 0.724], ["O", 0.6033, 0.4492, 0.6324], ["Zr", 0.0338, 0.5668, 0.629], ["O", 0.5337, 0.9427, 0.5598], ["O", 0.4474, 0.727, 0.7618], ["O", 0.5906, 0.3314, 0.8507], ["O", 0.615, 0.1609, 0.7948], ["O", 0.523, 0.3071, 0.7344], ["O", 0.1775, 0.2334, 0.9588], ["O", 0.2537, 0.4817, 0.9339], ["O", 0.6595, 0.6625, 0.7189], ["O", 0.4259, 0.457, 0.4945], ["Zr", 0.2812, 0.9932, 0.8467], ["Zr", 0.0908, 0.7923, 0.8591], ["Zr", 0.6502, 0.8933, 0.8598], ["O", 0.0021, 0.4897, 0.7797], ["O", 0.1652, 0.7029, 0.9764], ["Zr", 0.3243, 0.672, 0.6193], ["O", 0.2576, 0.1329, 0.8862], ["O", 0.2583, 0.519, 0.6442], ["O", 0.2472, 0.2628, 0.6488], ["O", 0.0535, 0.061, 0.9674], ["Ga", 0.93, 0.8014, 0.5102], ["O", 0.0723, 0.7415, 0.4969], ["O", 0.8924, 0.9789, 0.7747], ["Zr", 0.7044, 0.4869, 0.8266], ["O", 0.3642, 0.5802, 0.8376], ["O", 0.3662, 0.9101, 0.8912], ["Zr", 0.5914, 0.6748, 0.9168], ["O", 0.6017, 0.0136, 0.6366], ["O", 0.9601, 0.9568, 0.5041], ["O", 0.6142, 0.7022, 0.9807], ["O", 0.7456, 0.3722, 0.7784], ["O", 0.1976, 0.4148, 0.7208], ["Ga", 0.5402, 0.5587, 0.5964], ["O", 0.5802, 0.0807, 0.7278], ["O", 0.2247, 0.1067, 0.5778], ["O", 0.5186, 0.6813, 0.6323], ["O", 0.7819, 0.752, 0.5033], ["O", 0.8058, 0.1792, 0.7455], ["O", 0.3938, 0.56, 0.5767], ["Zr", 0.0795, 0.0564, 0.5458], ["O", 0.9638, 0.2095, 0.8171], ["Ga", 0.0563, 0.3548, 0.5344], ["O", 0.4078, 0.6808, 0.9234], ["Ga", 0.5997, 0.0766, 0.5426], ["Ga", 0.9508, 0.5949, 0.8195], ["O", 0.5069, 0.8513, 0.6766], ["O", 0.7344, 0.1023, 0.5711], ["O", 0.2308, 0.6107, 0.7516], ["Ga", 0.014, 0.0369, 0.6475], ["O", 0.8868, 0.4237, 0.8412], ["O", 0.191, 0.5479, 0.4817], ["Zr", 0.7485, 0.7484, 0.757], ["Zr", 0.1183, 0.2777, 0.6913], ["Ga", 0.7507, 0.4566, 0.6066], ["O", 0.9692, 0.9914, 0.5955], ["O", 0.7533, 0.8523, 0.6228], ["Zr", 0.2616, 0.313, 0.9124], ["Ga", 0.9073, 0.8417, 0.6057], ["O", 0.5752, 0.87, 0.9238], ["O", 0.7788, 0.2373, 0.8808], ["O", 0.7405, 0.7744, 0.8878], ["Zr", 0.957, 0.972, 0.9258], ["O", 0.2818, 0.8102, 0.8183], ["Zr", 0.4849, 0.0034, 0.9295], ["Ga", 0.3161, 0.5798, 0.8931], ["O", 0.5678, 0.5093, 0.7935], ["O", 0.121, 0.4588, 0.5718], ["Ga", 0.8632, 0.7006, 0.9123]]}, "structure_after_r2scan": {"lattice_angstrom": [[11.782, 0.0, 0.0], [0.0, 11.782, 0.0], [0.0, 0.0, 32.451]], "sites_fractional": [["Ga", 0.0173, 0.0041, 0.4521], ["In", 0.2213, 0.2235, 0.4566], ["Ga", 0.0469, 0.495, 0.4585], ["In", 0.2319, 0.7203, 0.4633], ["Ga", 0.4963, 0.9877, 0.4558], ["In", 0.7137, 0.2121, 0.4576], ["Ga", 0.5085, 0.5092, 0.4513], ["In", 0.7317, 0.7192, 0.4402], ["As", 0.1188, 0.3629, 0.4056], ["As", 0.3845, 0.1251, 0.4132], ["As", 0.1239, 0.8652, 0.4105], ["As", 0.3832, 0.6321, 0.4097], ["As", 0.6137, 0.3653, 0.4103], ["As", 0.8824, 0.1245, 0.4121], ["As", 0.6108, 0.8738, 0.4061], ["As", 0.9065, 0.616, 0.4105], ["Ga", 0.9947, 0.2472, 0.3628], ["In", 0.2514, 0.9995, 0.365], ["Ga", 0.0021, 0.7518, 0.3634], ["In", 0.2535, 0.5001, 0.3642], ["Ga", 0.4962, 0.2493, 0.3639], ["In", 0.7528, 0.0001, 0.3636], ["Ga", 0.4954, 0.7486, 0.3621], ["In", 0.7539, 0.4957, 0.3657], ["As", 0.1151, 0.125, 0.3177], ["As", 0.385, 0.375, 0.3177], ["As", 0.1151, 0.625, 0.3177], ["As", 0.385, 0.875, 0.3177], ["As", 0.6151, 0.125, 0.3177], ["As", 0.885, 0.375, 0.3177], ["As", 0.6151, 0.625, 0.3177], ["As", 0.885, 0.875, 0.3177], ["Ga", 0.0, 0.0, 0.2723], ["In", 0.25, 0.25, 0.2723], ["Ga", 0.0, 0.5, 0.2723], ["In", 0.25, 0.75, 0.2723], ["Ga", 0.5, 0.0, 0.2723], ["In", 0.75, 0.25, 0.2723], ["Ga", 0.5, 0.5, 0.2723], ["In", 0.75, 0.75, 0.2723], ["As", 0.1151, 0.375, 0.2269], ["As", 0.385, 0.125, 0.2269], ["As", 0.1151, 0.875, 0.2269], ["As", 0.385, 0.625, 0.2269], ["As", 0.6151, 0.375, 0.2269], ["As", 0.885, 0.125, 0.2269], ["As", 0.6151, 0.875, 0.2269], ["As", 0.885, 0.625, 0.2269], ["Ga", 0.0, 0.25, 0.1815], ["In", 0.25, 0.0, 0.1815], ["Ga", 0.0, 0.75, 0.1815], ["In", 0.25, 0.5, 0.1815], ["Ga", 0.5, 0.25, 0.1815], ["In", 0.75, 0.0, 0.1815], ["Ga", 0.5, 0.75, 0.1815], ["In", 0.75, 0.5, 0.1815], ["As", 0.1151, 0.125, 0.1361], ["As", 0.385, 0.375, 0.1361], ["As", 0.1151, 0.625, 0.1361], ["As", 0.385, 0.875, 0.1361], ["As", 0.6151, 0.125, 0.1361], ["As", 0.885, 0.375, 0.1361], ["As", 0.6151, 0.625, 0.1361], ["As", 0.885, 0.875, 0.1361], ["Ga", 0.9931, 0.0068, 0.0904], ["In", 0.2409, 0.2612, 0.0883], ["Ga", 0.9971, 0.4987, 0.0873], ["In", 0.2473, 0.7482, 0.0909], ["Ga", 0.4975, 0.0072, 0.0943], ["In", 0.7477, 0.257, 0.0883], ["Ga", 0.5002, 0.4942, 0.0902], ["In", 0.7601, 0.7432, 0.0901], ["As", 0.1047, 0.3782, 0.0366], ["As", 0.398, 0.1426, 0.0494], ["As", 0.1096, 0.8799, 0.0463], ["As", 0.3783, 0.615, 0.0458], ["As", 0.6109, 0.3792, 0.0399], ["As", 0.883, 0.1307, 0.0413], ["As", 0.6123, 0.8768, 0.0532], ["As", 0.8852, 0.6213, 0.0376], ["Ga", 0.0194, 0.2204, 0.9845], ["In", 0.2918, 0.9757, 0.0183], ["Ga", 0.0193, 0.7461, 0.9966], ["In", 0.2233, 0.5351, 0.9937], ["Ga", 0.5174, 0.2314, 0.9894], ["In", 0.7165, 0.0134, 0.0046], ["Ga", 0.4957, 0.754, 0.0109], ["In", 0.7014, 0.5429, 0.992], ["O", 0.1971, 0.3211, 0.5092], ["Ga", 0.1994, 0.3884, 0.6152], ["O", 0.9211, 0.9298, 0.6759], ["O", 0.5647, 0.0561, 0.8798], ["Ga", 0.774, 0.1999, 0.9358], ["O", 0.9601, 0.6577, 0.871], ["Ga", 0.1314, 0.7554, 0.5487], ["O", 0.6009, 0.5309, 0.8751], ["O", 0.3657, 0.0412, 0.6352], ["O", 0.9715, 0.7401, 0.6413], ["O", 0.9637, 0.4269, 0.4974], ["O", 0.3865, 0.0492, 0.8098], ["Zr", 0.5421, 0.3812, 0.9135], ["Zr", 0.5663, 0.8441, 0.6098], ["O", 0.4224, 0.2761, 0.945], ["O", 0.7546, 0.2811, 0.511], ["O", 0.3228, 0.6902, 0.6787], ["O", 0.3186, 0.3456, 0.5776], ["Ga", 0.7588, 0.9513, 0.6675], ["Zr", 0.4779, 0.0122, 0.6821], ["O", 0.8959, 0.739, 0.7387], ["Zr", 0.3645, 0.1994, 0.6049], ["Ga", 0.1956, 0.755, 0.7716], ["Ga", 0.5328, 0.3739, 0.6808], ["Ga", 0.4172, 0.8248, 0.5351], ["Ga", 0.2533, 0.9599, 0.6061], ["Zr", 0.2734, 0.8023, 0.9343], ["Ga", 0.8517, 0.2209, 0.69], ["O", 0.2001, 0.6987, 0.8891], ["O", 0.2881, 0.7261, 0.5254], ["O", 0.9752, 0.1045, 0.8871], ["Zr", 0.7213, 0.0189, 0.768], ["Zr", 0.4406, 0.4205, 0.8204], ["Zr", 0.0064, 0.7857, 0.6991], ["O", 0.9159, 0.2724, 0.9431], ["O", 0.1085, 0.9548, 0.8268], ["Zr", 0.9506, 0.2832, 0.8767], ["Zr", 0.6524, 0.1874, 0.6252], ["O", 0.9328, 0.7967, 0.9495], ["O", 0.9546, 0.3246, 0.7203], ["Ga", 0.2012, 0.003, 0.711], ["O", 0.9843, 0.2127, 0.551], ["O", 0.7183, 0.8996, 0.7192], ["O", 0.4928, 0.234, 0.6522], ["O", 0.3832, 0.406, 0.8812], ["O", 0.051, 0.6107, 0.6925], ["O", 0.3498, 0.0452, 0.7242], ["O", 0.7024, 0.2985, 0.6842], ["Zr", 0.4404, 0.1562, 0.7668], ["O", 0.0608, 0.4035, 0.6471], ["Ga", 0.6501, 0.1678, 0.8499], ["O", 0.5623, 0.0786, 0.9769], ["Ga", 0.8238, 0.2191, 0.5538], ["O", 0.6671, 0.542, 0.5644], ["Ga", 0.1763, 0.0787, 0.9332], ["O", 0.52, 0.1806, 0.5762], ["O", 0.5264, 0.7645, 0.8512], ["O", 0.8716, 0.5324, 0.6158], ["O", 0.5982, 0.0818, 0.4856], ["O", 0.778, 0.1054, 0.6596], ["O", 0.1081, 0.3366, 0.8798], ["O", 0.3613, 0.8349, 0.5962], ["O", 0.7643, 0.5876, 0.9336], ["O", 0.1493, 0.8589, 0.7308], ["O", 0.156, 0.6732, 0.5964], ["O", 0.1325, 0.9072, 0.9114], ["Zr", 0.4917, 0.6848, 0.7025], ["O", 0.4056, 0.8942, 0.4851], ["O", 0.5495, 0.7365, 0.5527], ["Zr", 0.9459, 0.0274, 0.8267], ["Ga", 0.2891, 0.5347, 0.699], ["O", 0.7721, 0.3021, 0.6], ["Ga", 0.4166, 0.719, 0.8147], ["O", 0.6481, 0.2799, 0.9512], ["O", 0.6687, 0.8636, 0.7959], ["O", 0.3906, 0.844, 0.9825], ["O", 0.3033, 0.0166, 0.9561], ["O", 0.3681, 0.289, 0.7951], ["Ga", 0.6638, 0.2641, 0.7422], ["O", 0.1531, 0.9687, 0.6551], ["O", 0.4471, 0.506, 0.6964], ["O", 0.62, 0.6071, 0.4732], ["O", 0.7888, 0.6223, 0.8036], ["O", 0.12, 0.093, 0.4838], ["Ga", 0.6617, 0.6567, 0.5253], ["O", 0.7538, 0.033, 0.8353], ["O", 0.9554, 0.7603, 0.5624], ["Zr", 0.9017, 0.3311, 0.7791], ["Zr", 0.2902, 0.4673, 0.5271], ["O", 0.9315, 0.8894, 0.8692], ["Ga", 0.0923, 0.5281, 0.7386], ["O", 0.986, 0.1818, 0.6601], ["O", 0.551, 0.5097, 0.9501], ["O", 0.1594, 0.9065, 0.5618], ["O", 0.0623, 0.7126, 0.8033], ["O", 0.7967, 0.0431, 0.9455], ["O", 0.1356, 0.1359, 0.724], ["O", 0.5981, 0.443, 0.6311], ["Zr", 0.0282, 0.5657, 0.6283], ["O", 0.5254, 0.944, 0.5604], ["O", 0.4525, 0.7232, 0.7597], ["O", 0.5796, 0.3267, 0.8508], ["O", 0.6077, 0.1576, 0.7944], ["O", 0.5168, 0.3054, 0.7335], ["O", 0.1662, 0.234, 0.9574], ["O", 0.2417, 0.4808, 0.9326], ["O", 0.6566, 0.6588, 0.7138], ["O", 0.4209, 0.4512, 0.4926], ["Zr", 0.2733, 0.9901, 0.846], ["Zr", 0.079, 0.7912, 0.8592], ["Zr", 0.6437, 0.8883, 0.8591], ["O", 0.9941, 0.4896, 0.7793], ["O", 0.1617, 0.7019, 0.9752], ["Zr", 0.3187, 0.6682, 0.617], ["O", 0.2462, 0.1314, 0.8845], ["O", 0.2522, 0.5166, 0.6427], ["O", 0.242, 0.261, 0.6485], ["O", 0.0458, 0.0588, 0.9664], ["Ga", 0.9254, 0.7998, 0.5097], ["O", 0.0673, 0.7396, 0.4959], ["O", 0.8873, 0.9809, 0.7735], ["Zr", 0.6982, 0.4835, 0.8262], ["O", 0.3579, 0.5792, 0.8351], ["O", 0.3568, 0.9078, 0.8906], ["Zr", 0.5847, 0.6708, 0.9161], ["O", 0.6027, 0.0113, 0.6374], ["O", 0.9568, 0.9549, 0.503], ["O", 0.6121, 0.7005, 0.979], ["O", 0.7379, 0.3691, 0.7776], ["O", 0.1917, 0.4158, 0.7205], ["Ga", 0.5339, 0.5517, 0.5956], ["O", 0.5746, 0.0801, 0.727], ["O", 0.2217, 0.1049, 0.5769], ["O", 0.5137, 0.6763, 0.6302], ["O", 0.7772, 0.7504, 0.5028], ["O", 0.7996, 0.1771, 0.7451], ["O", 0.389, 0.5565, 0.5746], ["Zr", 0.0751, 0.054, 0.5449], ["O", 0.9563, 0.2071, 0.8169], ["Ga", 0.0522, 0.3513, 0.5331], ["O", 0.3999, 0.6762, 0.9217], ["Ga", 0.5949, 0.0754, 0.5426], ["Ga", 0.9428, 0.599, 0.817], ["O", 0.5027, 0.8479, 0.6742], ["O", 0.7296, 0.1003, 0.5712], ["O", 0.2233, 0.6135, 0.7499], ["Ga", 0.0069, 0.0351, 0.6465], ["O", 0.8761, 0.4177, 0.8403], ["O", 0.1865, 0.545, 0.481], ["Zr", 0.7363, 0.7437, 0.755], ["Zr", 0.1136, 0.2773, 0.6913], ["Ga", 0.746, 0.4546, 0.6051], ["O", 0.9641, 0.9902, 0.5941], ["O", 0.7463, 0.8489, 0.621], ["Zr", 0.2512, 0.3116, 0.9114], ["Ga", 0.9022, 0.8402, 0.6056], ["O", 0.5689, 0.8634, 0.9222], ["O", 0.77, 0.2305, 0.8801], ["O", 0.7323, 0.7661, 0.887], ["Zr", 0.948, 0.9693, 0.926], ["O", 0.2812, 0.8119, 0.8147], ["Zr", 0.4767, 0.9952, 0.9301], ["Ga", 0.3087, 0.5755, 0.8909], ["O", 0.5624, 0.5059, 0.7927], ["O", 0.1158, 0.4543, 0.5707], ["Ga", 0.8555, 0.6959, 0.9121]]}, "definitions": "The barrier for holes is the channel's valence edge less the insulator's, and that for electrons is the insulator's conduction edge less the channel's. By our own rule, the glass's valence edge passes over one filled level for every 20 anions, which in oxides usually puts it 0.2 to 0.7 eV under the highest, and with nitrogen can put it further. Its conduction edge passes over up to as many empty levels that are spread over fewer than ten atoms.", "run_times": ["r²SCAN and HSE06 on the channel's crystal in our DFT code (8 atoms): 279 s on 16 vCPUs (AMD EPYC).", "melt, quench and vibrations of the glass with PET-MAD, 6 runs (110 atoms): 1,661 to 1,994 s each on 4 vCPUs (AMD EPYC).", "r²SCAN relaxation of the glass in our DFT code, 6 runs (110 atoms): 145 to 671 s each on 16 vCPUs (AMD EPYC, Intel Xeon).", "levels of the glass in our DFT code, once with HSE06 and twice with dielectric-dependent PBE0, 6 runs (110 atoms): 253 to 833 s each on 16 vCPUs (AMD EPYC, Intel Xeon).", "melt and quench of the insulator on the channel with PET-MAD, 10 runs (254 atoms): 651 to 1,298 s each on 16 vCPUs (AMD EPYC, Intel Xeon).", "r²SCAN relaxation of the stack in our DFT code, 10 runs (254 atoms): 235 to 556 s each on 16 vCPUs (AMD EPYC, Intel Xeon)."]}